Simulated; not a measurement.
{"formula": "TiFeCoGe", "space_group": "F-43m", "property": "orbital make-up of the electronic states", "method": {"name": "r²SCAN, with Löwdin's projections of the states", "program": "our DFT code", "known_error": "In our tests on 61 crystals, our DFT code and VASP agreed within 0.05 eV on a centre and 1 point on a share nine times in ten, but another choice of orbitals often changes a share by 10 to 60% of itself, and typically moves a centre by 0.1 eV, or by 0.3 for an early metal's d and 0.7 for a metal's p."}, "notes": ["Our DFT code projects the states on free atoms' orbitals, made orthogonal by Löwdin's method, and our own script averages over energy, so counts and shares are approximate.", "A shell's centre is the mean energy of the middle 80% of its filled states, over all its element's atoms, and its marks are the means around their 10% and 90% points. Its count includes its share of the bonds, so a formally empty shell has one too.", "Energies are from the Fermi level, and states are counted down to −12 eV, or −17 for Ti 3d, Ge 4s and Ge 4p. A shell may have gaps between its marks, so its centre is a mean and needn't be a level. Weight in a distant band can pull a mark far out, and the centre too.", "Densities of states are of both spins, and are converged to about 5%, except beside narrow peaks and in dips. Those at the Fermi level are averaged over about 0.1 eV, so beside a steep edge they take in its tail.", "The rest of the states lies in shells that aren't named, such as most elements' outer s, or in no orbital, as between the atoms. Most metals' empty p shells aren't projected on, so their neighbours' counts and shares take in part of that weight.", "The remaining notes are on the crystal's structure and ground state.", "r²SCAN puts the magnetic metals Cr, Fe and Co too low in energy beside many of their compounds, so one that has been made can seem unstable, most of all where that element is among its competing phases.", "r²SCAN can give a metal moments that are too large, or that the real one lacks, and can choose the wrong order."], "caution": "The crystal's structure or ground state is in some doubt; see the notes after the results.", "values": {"filled_shells": {"Ti 3d": {"electrons_per_atom": 3.0, "centre_eV": -2.58, "lower_mark_eV": -5.6, "upper_mark_eV": -1.0}, "Fe 3d": {"electrons_per_atom": 7.0, "centre_eV": -1.95, "lower_mark_eV": -4.1, "upper_mark_eV": -0.8}, "Co 3d": {"electrons_per_atom": 7.9, "centre_eV": -2.46, "lower_mark_eV": -4.2, "upper_mark_eV": -1.1}, "Ge 4s": {"electrons_per_atom": 1.4, "centre_eV": -10.3, "lower_mark_eV": -11.3, "upper_mark_eV": -6.7}, "Ge 4p": {"electrons_per_atom": 3.3, "centre_eV": -4.59, "lower_mark_eV": -6.4, "upper_mark_eV": -2.0}}, "states_at_the_fermi_level_per_eV_per_atom": 0.27, "mean_states_per_eV_per_atom_in_ranges_from_the_fermi_level": {"−1.5 to 0 eV": 0.93, "−0.3 to 0 eV": 0.25, "0 to 0.3 eV": 0.3, "0 to 1.5 eV": 0.63}, "shares_at_the_fermi_level_percent": {"Fe 3d": 30, "Co 3d": 28, "Ti 3d": 21, "Ge 4p": 11, "Ge 4s": 1, "the rest": 9}, "states_at_the_fermi_level_per_eV_per_atom_of_its_element": {"Ti 3d": 0.23, "Fe 3d": 0.33, "Co 3d": 0.31, "Ge 4s": 0.009, "Ge 4p": 0.12}}, "structure": {"cell": {"a": 5.806}, "sites": [["Ti", "4a", 0, 0, 0], ["Fe", "4c", 0.25, 0.25, 0.25], ["Co", "4d", 0.75, 0.75, 0.75], ["Ge", "4b", 0.5, 0.5, 0.5]], "relaxed_in": "r²SCAN", "starting_structure": "a calculated one from the Materials Project"}, "ground_state": {"method": "r²SCAN", "program": "our DFT code", "energy_above_hull_meV_per_atom": 82, "magnetic_order": "antiferromagnetic"}, "notes_on_the_results": {"notes": ["Within 1.5 eV of the Fermi level the density of states, per eV and atom and averaged over about 0.1 eV, is highest (1.85) at −1.40 eV. It stays above half of that from −2.68 to −0.78 eV, which reaches beyond those 1.5 eV. Within 1.5 eV of the Fermi level it is lowest (0.25) at −0.15 eV.", "The remaining notes are on the crystal's structure and ground state.", "In its magnetic order, a distortion strains the crystal by up to 2.8%, which is averaged out in the structure that is given."]}, "run_times": {"this_property": ["Our DFT code, r²SCAN single point with density of states (8 atoms, 567 k-points, 3,072-point k-mesh for the density of states, spin-polarised): 65 s on 16 vCPUs (AMD EPYC)."]}}